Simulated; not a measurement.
{"formula": "C9H8BrIOSe", "space_group": "P2_1", "property": "orbital make-up of the electronic states", "method": {"name": "r²SCAN+rVV10, with Löwdin's projections of the states", "program": "our DFT code", "known_error": "In our tests on 61 crystals, our DFT code and VASP agreed within 0.05 eV on a centre and 1 point on a share nine times in ten, but another choice of orbitals often changes a share by 10 to 60% of itself, and typically moves a centre by 0.1 eV, or by 0.3 for an early metal's d and 0.7 for a metal's p."}, "notes": ["Our DFT code projects the states on free atoms' orbitals, made orthogonal by Löwdin's method, and our own script averages over energy, so counts and shares are approximate.", "A shell's centre is the mean energy of the middle 80% of its filled states, over all its element's atoms, and its marks are the means around their 10% and 90% points. Its count includes its share of the bonds, so a formally empty shell has one too.", "What a shell has below the lowest energy that is counted, as in the 2s bands of N, O and F, is left out, so its count can be short.", "Energies are from the valence-band top, and states are counted down to −12 eV. A shell may have gaps between its marks, so its centre is a mean and needn't be a level. Weight in a distant band can pull a mark far out, and the centre too.", "The shares of the highest filled and the lowest empty state are means over any states that are degenerate with them. Those within 0.3 eV can differ, since a flatter band nearby can outweigh that state.", "The rest of the states lies in shells that aren't named, such as most elements' outer s, or in no orbital, as between the atoms.", "These states are calculated without spin–orbit coupling, which would split Br 4p, I 5p and Se 4p.", "The remaining notes are on the crystal's structure and ground state.", "In a crystal of molecules, the gap in r²SCAN+rVV10 was typically 35 to 45% narrower than by G₀W₀ in our tests."], "values": {"filled_shells": {"C 2p": {"electrons_per_atom": 2.7, "centre_eV": -5.45, "lower_mark_eV": -9.5, "upper_mark_eV": -1.8}, "H 1s": {"electrons_per_atom": 0.6, "centre_eV": -6.57, "lower_mark_eV": -10.0, "upper_mark_eV": -3.4}, "O 2p": {"electrons_per_atom": 4.6, "centre_eV": -5.21, "lower_mark_eV": -9.2, "upper_mark_eV": -2.4}, "Se 4p": {"electrons_per_atom": 3.8, "centre_eV": -3.03, "lower_mark_eV": -6.7, "upper_mark_eV": -0.3}, "I 5p": {"electrons_per_atom": 4.9, "centre_eV": -2.58, "lower_mark_eV": -5.2, "upper_mark_eV": -1.4}, "Br 4p": {"electrons_per_atom": 5.0, "centre_eV": -3.26, "lower_mark_eV": -6.3, "upper_mark_eV": -1.7}}, "shares_within_0.3_eV_of_the_valence_band_top_percent": {"Se 4p": 52, "C 2p": 33, "I 5p": 9, "Br 4p": 3, "H 1s": 2, "the rest": 2}, "shares_within_0.3_eV_of_the_conduction_band_bottom_percent": {"C 2p": 41, "I 5p": 25, "Se 4p": 8, "H 1s": 3, "O 2p": 1, "the rest": 22}, "shares_of_the_highest_filled_state_percent": {"Se 4p": 53, "C 2p": 30, "I 5p": 11, "H 1s": 2, "Br 4p": 2, "the rest": 1}, "shares_of_the_lowest_empty_state_percent": {"C 2p": 35, "I 5p": 29, "Se 4p": 10, "H 1s": 4, "the rest": 22}}, "structure": {"cell": {"a": 11.616, "b": 4.149, "c": 11.968, "beta": 108.87}, "sites": [["C", "2a", 0.0075, 0, 0.1994], ["C", "2a", 0.0224, 0.2658, 0.628], ["C", "2a", 0.0533, 0.8371, 0.3063], ["C", "2a", 0.1151, 0.5842, 0.8436], ["C", "2a", 0.1437, 0.357, 0.671], ["C", "2a", 0.1917, 0.5126, 0.7786], ["C", "2a", 0.2492, 0.2237, 0.236], ["C", "2a", 0.3622, 0.2435, 0.2325], ["C", "2a", 0.47, 0.3708, 0.3288], ["H", "2a", 0.0134, 0.6415, 0.4556], ["H", "2a", 0.1513, 0.7107, 0.9269], ["H", "2a", 0.1482, 0.7673, 0.3401], ["H", "2a", 0.2321, 0.2919, 0.3168], ["H", "2a", 0.2867, 0.5818, 0.8111], ["H", "2a", 0.4508, 0.7158, 0.6617], ["H", "2a", 0.4933, 0.6099, 0.3034], ["H", "2a", 0.5141, 0.0859, 0.5195], ["O", "2a", 0.4452, 0.3901, 0.4376], ["Se", "2a", 0.111, 0.1063, 0.1086], ["I", "2a", 0.4069, 0.1064, 0.0822], ["Br", "2a", 0.2452, 0.2738, 0.5771]], "relaxed_in": "r²SCAN+rVV10", "starting_structure": "a measured one from the Crystallography Open Database"}, "ground_state": {"method": "r²SCAN+rVV10", "program": "our DFT code", "energy_above_hull_meV_per_atom": 262, "magnetic_order": "none"}, "notes_on_the_results": {"notes": ["The remaining notes are on the crystal's structure and ground state.", "Its volume ends 7% smaller than in the measured structure from which it began. The calculation leaves out thermal and zero-point expansion."]}, "run_times": {"this_property": ["Our DFT code, r²SCAN+rVV10 single point with density of states (42 atoms, 54 k-points, 350-point k-mesh for the density of states): 4.0 min on 16 vCPUs (Intel Xeon)."]}}